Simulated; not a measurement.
{"property": "XPS core-level shifts at a defect", "host": "monoclinic ZrO₂", "formula": "ZrO2", "space_group": "P2_1/c", "defect": "Sr on a site of Zr", "symbol": "Sr_Zr(-2)", "charge": -2, "series": ["Core-level shifts of the host's atoms around a guest on a site of Zr in monoclinic ZrO₂"], "method": "Every value is calculated by DFT, and not measured, in the plane-wave PAW program VASP 6.6.1. The cell has 144 sites, on a lattice from r²SCAN in our DFT code, with one mean-value k-point, a cutoff of 410 eV and the PAW files O, Sr_sv and Zr_sv. The start is the lowest state of this charge in an earlier search of many sites, shapes and spins, in r²SCAN and HSE06. Its relaxation is in the meta-GGA r²SCAN, as a closed shell. That state's bonds, charges and core levels are used to choose at most three atoms, within 5.5 Å of the defect. On that structure, r²SCAN, the screened hybrid HSE06 and the GGA PBEsol give each one's binding energy as the difference of two total energies (ΔSCF), without and with a whole core hole. Its electron leaves the cell, the valence electrons relax, and the atoms and the other core electrons are held. The hole has no spin, and there is no spin–orbit coupling. Such an energy holds a constant of the PAW file, so only its shift is given, from a reference in the same supercell. Our own code aligns each cell with the perfect one by its far atoms' core levels, and takes out the potential of a charged defect's images, as Kumagai and Oba's point charges (Phys. Rev. B 89, 195205) in the crystal's calculated static permittivity. Bader charges are from critic2, with the smooth valence density summed in the whole density's basins, so they can differ from all-electron ones. The warm-ups start from neutral atoms' density, which in a charged cell draws a harmless warning from VASP's mixer (BRMIX).", "definitions": "A positive shift is to a higher binding energy. It's that between two peaks of one sample, with one Fermi level, in the limit of few defects. A defect that moves the Fermi level also moves all the peaks together, which isn't counted. A charged defect's own potential is counted, with no screening by free carriers or by a nearby defect of the other sign. The initial-state part is from the Kohn–Sham core level in the ground state, and the screening part is the rest, which is negative where the electrons screen the hole better than at the reference. The final state is the one that an SCF with a closed shell reached, and there are no satellites, widths or intensities. Few atoms lie beside a dilute defect, so a shift doesn't show that its peak could be seen. A small v is a vacancy.", "lab_check": "This method missed its lab check, whose mark was a mean miss of 25%. On 36 shifts of a host's atom with one or two known bonds changed, r²SCAN's mean miss was 0.63 eV, or 56% of the measured shifts' mean size (59% in HSE06 and 52% in PBEsol). Of the 34 that were measured at 0.3 eV or more, it gave 33 the right sign and 1 almost no shift, but it gave the smaller shift of Si–H in silicon the wrong sign. All are lines of O, C, Si, Ge or As, so no metal's line was checked, and none was measured at a lone defect in a bulk crystal. They are of the same bond at a surface, at an interface or in a film, where its strain, screening and charge differ. Our shift was too large in 13 of the 14 where our defect was charged (mostly O–H), and too small in 15 of the 22 where it was neutral. On 6 shifts between two forms of a guest, mostly in heavily doped or implanted samples, r²SCAN's mean miss was 2.55 eV (89%), with every sign right. Most of that miss is from two shifts in SiO₂ between forms of opposite charge, which it made about 2.5 times too large.", "known_error": "In our tests in r²SCAN, a cell about twice as large moved 35 shifts at 16 charged defects by a mean 0.02 eV (1.5% of their mean size) and at most 0.08, and 12 shifts at 6 neutral ones by a mean 0.04 eV (6%) and at most 0.15, at a deep defect in silicon. A cutoff of 600 eV with harder PAW files for the light elements moved 20 shifts by a mean 0.01 eV (0.7%). Like atoms' core levels in the perfect cells differ by up to 0.04 eV, and mostly by under 0.01, so a shift of under 0.1 eV means little. Searching 61 defects again, with three times the random moves, found a lower state at 7 of their 183 stable charges (4%).", "notes": ["Sr's own line isn't given, as this defect is the reference for Sr's other forms in this crystal."], "lines": [{"line": "O 1s", "atom": "O3", "which": "the O whose bonds the defect changes most, or one of several such, which is on or near a site of its own, 2.3 Å from the nearest part of the defect", "neighbours_in_r²SCAN": "2 Zr at 1.95 to 2.06 Å and 1 Sr at 2.30 Å", "Bader_charge_in_r²SCAN_e": -1.28, "against": "the line of O on the same kind of site in the perfect crystal", "shift_eV": {"r²SCAN": -0.88, "HSE06": -0.93, "PBEsol": -0.84}, "shift_from_the_mean_line_of_all_its_sites_eV": {"r²SCAN": -1.1, "HSE06": -1.18, "PBEsol": -1.07}, "agreement_between_methods": "The three methods agree on the sign. They span 0.09 eV, or 10% of their mean size.", "parts_in_r²SCAN_eV": {"initial_state": -0.93, "screening": 0.05}, "alignment_and_images_included_in_r²SCAN_eV": -0.36, "reference_sites_in_r²SCAN": [{"share": 0.5, "neighbours": "4 Zr at 2.15 to 2.27 Å", "Bader_charge_e": -1.36, "shift_from_the_mean_eV": 0.22}, {"is_this_atom's": true, "share": 0.5, "neighbours": "3 Zr at 2.05 to 2.16 Å", "Bader_charge_e": -1.3, "shift_from_the_mean_eV": -0.22}]}, {"line": "Zr 3d", "atom": "Zr17", "which": "of the Zr at and around the defect, the one with the largest initial-state shift, which is on or near a site of its own, 4.0 Å from the nearest part of the defect", "neighbours_in_r²SCAN": "7 O at 1.95 to 2.29 Å", "Bader_charge_in_r²SCAN_e": 2.63, "against": "the line of Zr in the perfect crystal", "shift_eV": {"r²SCAN": -0.53, "HSE06": -0.56, "PBEsol": -0.51}, "agreement_between_methods": "The three methods agree on the sign. They span 0.05 eV, or 9% of their mean size.", "parts_in_r²SCAN_eV": {"initial_state": -0.55, "screening": 0.02}, "alignment_and_images_included_in_r²SCAN_eV": -0.35, "reference_sites_in_r²SCAN": [{"neighbours": "7 O at 2.05 to 2.27 Å", "Bader_charge_e": 2.66}]}], "structure_in_r²SCAN": {"shape": "One Sr lies on a 7-fold site of Zr, with 7 O at 2.28 to 2.47 Å.", "largest_force_eV_per_Å": 0.03, "triplet_above_the_closed_shell_at_this_structure_and_k_point_eV": 4.23, "nearest_and_most_shifted_atoms": {"columns": "atom, x, y and z (Å from the defect's middle), Bader charge (e), and initial-state shift (eV; O 1s and Zr 3d) from its own site in the perfect crystal, or for one of the defect's own atoms from its reference", "rows": ["Sr1 0.000 0.000 0.000 +1.58 –", "O2 -1.964 1.090 -0.416 -1.29 -0.81", "O3 -1.210 -1.811 0.739 -1.28 -0.93", "O4 0.806 1.569 1.542 -1.35 -0.69", "O5 -0.817 -0.773 -2.154 -1.29 -0.74", "O6 1.253 1.622 -1.314 -1.34 -0.57", "O7 1.729 -1.298 -1.144 -1.36 -0.77", "O8 1.248 -1.223 1.741 -1.36 -0.74", "Zr9 -2.488 0.365 -2.258 +2.64 -0.52", "Zr10 2.279 2.553 0.401 +2.65 -0.34", "Zr11 -0.440 -2.271 2.593 +2.65 -0.47", "Zr12 2.214 -2.665 0.383 +2.65 -0.34", "Zr13 0.443 -2.231 -2.668 +2.63 -0.49", "Zr14 2.673 0.351 -2.246 +2.65 -0.37", "Zr15 1.823 0.357 3.029 +2.65 -0.36", "O16 3.455 1.012 -0.320 -1.30 -0.35", "Zr17 -2.914 -2.708 0.420 +2.63 -0.55", "O18 -4.228 1.492 -1.278 -1.36 -0.58"]}, "primitive_cell_Å": ["5.1534 0.0000 -0.0098", "0.0000 5.2249 0.0000", "-0.8617 0.0000 5.2606"], "supercell_matrix": [[-1, -2, -1], [1, -2, 1], [-2, 1, 1]], "nearest_image_Å": 12.5}, "run_times": ["r²SCAN relaxation in VASP, with core levels and a triplet's single point (144 atoms): 2,032 s on 16 vCPUs (AMD EPYC).", "r²SCAN relaxation of the perfect cell in VASP, with core levels and Bader charges (144 atoms): 405 s on 16 vCPUs (AMD EPYC).", "r²SCAN single point in VASP, and its Bader charges in critic2, 2 runs (144 atoms): 268 to 312 s each on 16 vCPUs (AMD EPYC).", "r²SCAN single points without a core hole and with each, in VASP, from a semilocal warm-up, 3 runs (144 atoms): 577 to 885 s each on 16 vCPUs (AMD EPYC).", "HSE06 single point without a core hole, in VASP, from a semilocal warm-up, 2 runs (144 atoms): 1,088 to 1,351 s each on 16 vCPUs (AMD EPYC).", "HSE06 single point with a core hole, in VASP, from a semilocal warm-up, 5 runs (144 atoms): 1,104 to 1,535 s each on 16 vCPUs (AMD EPYC).", "PBEsol single points without a core hole and with each, in VASP, from a semilocal warm-up, 3 runs (144 atoms): 239 to 523 s each on 16 vCPUs (AMD EPYC).", "PBEsol single point without a core hole, in VASP, from a semilocal warm-up (144 atoms): 140 s on 16 vCPUs (AMD EPYC)."]}